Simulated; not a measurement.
{"fragment": "CF3C(O)CC(CF3)O", "formula": "C5O2F6", "face": "θ-CuAl₂(101)", "about": "Part of a network of reactions for the thermal atomic layer deposition of CuAl2 on itself. The slab was cut from the crystal at rev-vdW-DF2's lattice (a = 6.044, c = 4.870 Å), and is 6.3 Å thick, with its lowest 42% of atoms held and Al and Cu outermost. In rev-vdW-DF2 its surface energy is 20% above that of the lowest face that was tried, (001), at chemical potentials midway between those of the film's equilibria with its two neighbouring solids. In rev-vdW-DF2's tests of this slab with Cl, CO and an adatom, a finer k-mesh than the energies' moved an energy of adsorption by up to 0.03 eV (2.5%), a wider cell (where the site was the same) by 0.01 eV (1.1%), and more held layers by 0.11 eV (10.4%), where the percentages are of those energies' mean size. By rev-vdW-DF2's static energies this ending would take up more Al even at the film's Al-poor limit, so a lone fragment here binds to a face that would probably be partly covered. The film is taken to be this form of the crystal, though it may grow in another, or be amorphous.", "method": "Plane-wave PAW DFT. rev-vdW-DF2 made the structures and vibrations, from starts that learned potentials proposed, and r²SCAN+rVV10, optB88-vdW and RPBE are single points on those structures. optB88-vdW is close kin to rev-vdW-DF2, so their agreement shows little, and RPBE has no dispersion, so it binds large fragments too weakly. A star marks what is adsorbed. Each fragment is alone in its cell on a clean face, where a film that grows is crowded and rough. Energies are electronic, with no zero-point energy unless they say so. The slab is Al64Cu32, with its lowest 40 atoms held, in a cell of 1.88 nm² by 25 Å, with a dipole correction. Its k-mesh is 2×2 shifted for structures and 2×2 shifted for energies, which are extrapolated from a Gaussian smearing of 0.2 eV. Each energy had a search for lower electronic states. rev-vdW-DF2's also tested for a magnet, and the other methods have spin only where it found one. Free molecules and solids were relaxed in rev-vdW-DF2 too, in cells and meshes of their own, and each method has one cutoff for them and the slab. Atoms count as bonded within 1.22 times the sum of their covalent radii plus 0.1 Å, and hollows of different stacking aren't told apart. Wavenumbers are with the slab held still, so by the reduced mass the stretch of a bond to one of its atoms is too low, by up to about half where that atom is much the lighter.", "search": "The learned potential PET-MAD relaxed 112 starts, which were made by docking it at random sites. It then tried 96 changes to the lowest. Another learned potential relaxed 144 more starts. DFT relaxed 4 of the proposed structures.", "known_errors": ["Against 9 binding energies of H, O and small molecules on Ru, Rh and Ir, derived from measurements, the mean absolute error was 0.33 eV (29% of the mean size) in rev-vdW-DF2, 0.49 (43%) in r²SCAN+rVV10, 0.33 (29%) in optB88-vdW and 0.29 (25%) in RPBE. In rev-vdW-DF2, all of them were too strong. RPBE's error is mostly that of NH₃ and two alkanes, which it binds too weakly or not at all. In rev-vdW-DF2, 7 differences between them of over 0.2 eV (0.61 on average) were 25% off, and 100% had the right sign. So rev-vdW-DF2 missed our pass mark (0.2 eV and 25%, with differences under 50% off and 85% right in sign). Trends between faces are barely tested. No measured case had a halogen, a precursor or a large ligand, or was on Mo or a compound.", "A random 75 early fragments were searched again, about three times as hard and from another seed. In rev-vdW-DF2 that found a state over 0.1 eV lower (3% of a mean formation energy) in 6 of them, by at most 0.8 eV. The larger ones among them had had about 50 to 65 starts on PET-MAD, where later ones have 112."], "first_starts_that_became_something_else_on_PET-MAD": {"CF2C(O)CC(CF3)O* + F*": 15, "cyclo[C(CF3)CC(O)CF2O]* + F*": 2, "CF2CCC(CF3)O* + F* + O*": 1, "CF2C(O)CC(CF2)O* + 2 F*": 1, "others": 3}, "formation_energy_eV": {"reaction": "2 H2O(g) + 5 CH4(g) + 6 HF(g) → CF3C(O)CC(CF3)O* + 15 H2(g)", "rev-vdW-DF2": 8.18, "r²SCAN+rVV10": 8.71, "optB88-vdW": 7.66, "RPBE": 11.56, "range": "3.90 eV, 43% of their mean size (1.05 eV without RPBE)", "signs": "agree"}, "in_rev-vdW-DF2": {"bonded": "O to 2 Al; C to 2 Al; C to 1 Al and 1 Cu; C to 1 Cu; O to 1 Al", "bonds_to_the_slab_Å": {"O1–Al(s)": [1.87, 1.9], "C2–Al(s)": [2.08, 2.52], "C3–Al(s)": [1.98], "C3–Cu(s)": [2.18], "C4–Cu(s)": [2.32], "O5–Al(s)": [1.79]}, "own_bonds_Å": {"O1–C2": 1.51, "C2–C3": 1.5, "C3–C4": 1.38, "C4–O5": 1.35, "C4–C6": 1.52, "C6–F7": 1.36, "C6–F8": 1.35, "C6–F9": 1.35, "C2–C10": 1.52, "C10–F11": 1.36, "C10–F12": 1.35, "C10–F13": 1.36}, "bader_charge_e": -3.29, "bader_charges_e": {"O1": -1.41, "C2": -0.11, "C3": -0.66, "C4": 0.55, "O5": -1.31, "C6": 1.74, "F7": -0.65, "F8": -0.64, "F9": -0.61, "C10": 1.72, "F11": -0.63, "F12": -0.62, "F13": -0.66}, "work_function_eV": {"clean": 4.58, "with_it": 4.96}, "d_band_centre_of_the_bonded_atoms_when_clean_eV": -3.3, "largest_move_of_a_slab_atom_Å": 0.72, "poses_and_their_eV_above_it_on_the_structures_mesh": [["O to 2 Al; C to 2 Al; C to 1 Al and 1 Cu; C to 1 Cu; O to 1 Al", 0.0], ["O to 1 Al (×2); C to 1 Al and 1 Cu", 0.05]], "structure_Å": "O1 0.00 0.00 -0.13; C2 -1.03 -0.19 0.96; C3 -1.50 1.21 1.13; C4 -2.56 1.83 1.76; O5 -2.73 3.17 1.66; C6 -3.52 1.21 2.78; F7 -3.62 -0.14 2.63; F8 -4.77 1.72 2.65; F9 -3.11 1.45 4.04; C10 -0.28 -0.75 2.17; F11 0.79 0.02 2.52; F12 -1.09 -0.82 3.24; F13 0.21 -2.00 1.95; Al(s) 0.51 -0.94 -1.66; Al(s) -0.23 1.88 -0.23; Al(s) -2.48 -1.30 -0.04; Cu(s) -3.03 1.19 -0.42; Al(s) -2.79 3.90 0.03"}, "run_times": ["a search for a fragment's poses with the learned potential PET-MAD (109 atoms): 1,170 s on 16 vCPUs (AMD EPYC).", "relaxations with a learned potential, and not DFT (109 atoms): 19 s on one shared H100.", "rev-vdW-DF2 relaxation of a slab, 5 runs (96 to 109 atoms): 142 to 773 s each on 16 vCPUs (AMD EPYC, Intel Xeon).", "rev-vdW-DF2 single point on a slab, with a search for lower electronic states, 4 runs (96 to 109 atoms): 40 to 473 s each on 16 vCPUs (Intel Xeon).", "r²SCAN+rVV10 single point on a slab, with a search for lower electronic states, 2 runs (96 to 109 atoms): 136 to 474 s each on 16 vCPUs (Intel Xeon).", "optB88-vdW single point on a slab, with a search for lower electronic states, 2 runs (96 to 109 atoms): 31 to 108 s each on 16 vCPUs (AMD EPYC, Intel Xeon).", "RPBE single point on a slab, with a search for lower electronic states, 2 runs (96 to 109 atoms): 27 to 78 s each on 16 vCPUs (AMD EPYC, Intel Xeon).", "rev-vdW-DF2 force constants of an adsorbate by finite differences in the DFT code, 3 runs (109 atoms): 604 to 1,031 s each on 16 vCPUs (AMD EPYC, Intel Xeon)."]}